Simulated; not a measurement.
{"film": "amorphous In–Sn oxide (In:Sn = 1:1)", "defect": "one added H", "series": "Added H atoms in amorphous In–Sn oxide (In:Sn = 1:1), from site to site", "method": "Plane-wave PAW DFT in our DFT code, at the one k-point (¼, ¼, ¼) and at the film's own fixed lattice. r²SCAN found the structures, with the middle of a smooth cutoff at 330 eV in the searches and then at 540 eV. HSE06, DD-PBE0 and HISS are single points at those structures, at 510 eV. DD-PBE0 has 1/ε∞ = 0.252 of exact exchange, by the film's calculated ε∞, and HISS is a double range-separated hybrid. An even number of electrons was relaxed without spin, and then tested for a lower magnetic state in r²SCAN, but in the hybrids only at saddles with a narrow gap. \"HSE06, relaxed\" is no single point, but has each structure converged again in HSE06. At each charge DFT relaxed starting structures about the site, and for a full shell that stayed there a learned potential proposed more. The lowest form at the site was taken, which needn't be the lowest in the cell. Where hops were searched, it then settled, step by step, into any lower minimum that it reaches with its electrons kept, either over less than 0.2 eV or, if that minimum is no hop away, by a way no higher than its lowest hop. Values are for the settled form unless they say otherwise. H was searched throughout one sphere, of radius 3.5 Å about an O, so its forms lie at different places. At +1 it's a hydroxyl. At −1 it was searched as H⁻ on metal, and separately as a hydroxyl beside two electrons that metals trap within 4.2 Å of the H, and a level takes the lower of those in each method unless it says otherwise. That second search mostly began by drawing two metals together as the O between them made way, or by making room for a lone pair on any Sn, Sb or Ge. It had no learned potential, hops or settling, so how fast its form arises is unknown, and charge 0 wasn't started from it. A hop moves an O or H by over 1.5 Å to another site, or changes what an H is bonded to. It keeps any trapped electrons at every minimum and saddle on its way, and in r²SCAN has a barrier back of at least 0.15 eV. Its barrier is r²SCAN's highest saddle over the start, with no zero-point energy or correction for images. Where it has several, those within 0.1 eV of that one were tested too, and some lower ones, as where its prefactor is large. Its rate adds the waiting time over any of them that lengthens the wait by a quarter or more in some method. An untested one may still be the slowest. A rate is along that one way, and counts no time in any minimum but the start. A hop's end may fall further. A single hop may be undone, so these aren't the activation energies of diffusion. Climbing-image nudged elastic bands (NEBs) ran towards the likeliest neighbouring minima. A saddle was sought at each hump, and any that converged was relaxed down both sides, until saddles, or NEBs with no hump, joined the two ends, or a few rounds had run. The lowest hops found are given, with each sort of end in turn. Rates are from harmonic transition-state theory with quantum modes and no thermal expansion, times Skodje and Truhlar's tunnelling factor for a parabolic barrier. A prefactor is one saddle's rate divided by exp(−barrier/kT), so it includes the zero-point energy, which the barrier leaves out. Every method's rate has r²SCAN's prefactor, in which any other mode within 15 cm⁻¹ of zero counts as 15. The modes are the whole cell's, at the lower cutoff. Structures and charges are r²SCAN's. A metal counts as bonded to O and to H within 2.65 and 2.45 Å for In and 2.6 and 2.35 Å for Sn. A bond to O is broken or made if it passes that by 0.15 Å on both sides. Coordinates are in Å from the O, the vacant site, the H or the middle of two H.", "film's_making": "The film is modelled by 6 cubic and periodic cells of 154 atoms, with no surface and no hydrogen of their own. They're fully oxidised (In at +3, Sn at +4), so no cation dopes them, and they have no carriers. A learned potential cooled each from a melt, at 30 K/ps from 1,900 to 700 K, at no pressure. Its cations began mixed at random, and cells so small can't show whether they would separate. 1 more of this film's cells was dropped for beginning to crystallise. r²SCAN relaxed the cells to zero pressure, though a cube keeps a shear stress, mostly of 1 to 2 GPa, and aged them: it put a vacancy (neutral, and +2) or a proton at each O, or a hydride beside each metal atom, relaxed, undid that and relaxed again, and kept forms that were over 0.04 eV lower with no O–O or metal–metal bond. A wider search can still find lower ones. A sputtered or ALD film isn't made so, and its structure may differ.", "known_errors": "A random sample of defects was repeated, across some tens of amorphous oxides of In or Sn with various other cations. At the same structures, 55 r²SCAN barriers differed in VASP by 0.04 eV (root mean square; 5% of their mean). Against the RPA at the same structures, 227 barriers differed by 14% of their mean in r²SCAN, 8% in HSE06, 7% in DD-PBE0 and 18% in HISS (root mean squares). On average r²SCAN's were 7% lower, and HISS's 7% higher. The following tests are of the same methods in amorphous In–Ga–Zn oxides, and not in this film. At 34 sites r²SCAN's search was repeated with twice the effort and another seed. Of their 50 lowest barriers, 37 stayed within 0.05 eV. The rest moved by a median of 24%, and three several-fold, mostly as the defect began in another form. At the full cutoff and with opposite finite differences, 12 hops' r²SCAN prefactors moved by 0.08 of a decade (root mean square; 20%), but the harmonic approximation itself wasn't tested. Converged again in cells eight times as large, in r²SCAN at the lower cutoff, 61 barriers moved by 0.10 eV (root mean square; 12% of their mean), and most where the defect rearranges the film widely. Nine more had saddles whose filled level lay over r²SCAN's conduction edge or within 0.3 eV of it, and at least four of those ionised. Even with their electrons kept at the defect, the nine fell by 25% on average (17% in HSE06 at those structures), and two by over 75%. ", "lab_check": "Nothing that this method gives for defects in this film has been checked against measurements. Against six measured amorphous oxides with Sn or Mg, HSE06's gaps were on average 31% too narrow, and HISS's and DD-PBE0's 12 and 15% off (root mean squares). What follows is of the same method in oxides of In, Ga and Zn alone. We found no measurement of single hops in a film, or of H⁻'s, so only H⁺'s long-range diffusion was tested. For H⁺ in crystalline In₂O₃, HSE06's diffusivity at 450 °C was 6 times the measured one, within our bar of 30 times, but its activation energy was 44% (0.21 eV) too high, which misses our bar of 25%. In amorphous InGaZnO₄, HSE06's diffusivity (a geometric mean of eight cells) was off from four measured ones by a factor of 12 (from the logarithms' root mean square), within the bar of 30, being about 12 times too low at 100 °C and 19 times too high at 400. Its activation energy was 54% (0.44 eV) over the slope through those four, which misses the bar of 25%, and the other methods' were 46 to 68% over. The search was widened after the first comparison, in which HSE06 had a factor of 14 and 61%. The four are from one study, by way of a later paper's figure, of films rich in H whose ratio we took to be 1:1:1, and don't lie on one line: deuterium's slope up to 200 °C is 0.89 eV, and H's from 300 °C is 1.29. In crystalline ZnO, where we set no bar as measured slopes disagree, HSE06's diffusivity at 300 °C was about 85 times two measured ones, which traps may lower. Models of films' anneals and transistors' drift that were built on like calculations have missed their tests against measurements.", "cell": {"atoms": "In28 Sn28 O98", "side_Å": 12.62, "film's_density_g/cm³": 6.7}, "site": "cell 2, site 64, an O that was chosen at random, apart from its cell's others", "charges": [{"charge": "+1", "start": {"hydrogen_is": "a hydroxyl", "hydrogen": [{"nearest_O_Å": 0.974, "next_O_Å": 1.92, "between_those_O_Å": 2.55, "nearest_O's_metals": "In at 2.10 Å (6 O), Sn at 2.34 Å (6 O), In at 2.35 Å (6 O)", "Bader_charge_e": 0.61}]}, "search": "17 relaxations at neighbouring places, 21 NEBs and 29 saddles", "hops": [{"hop": "the proton moves to another O", "saddles_on_the_way": 1, "H_moves_Å": [1.06], "film's_change": {"furthest_move": "In by 0.52 Å", "move_over_0.5_Å": "1 In", "bonds_broken": "1 In–O"}, "saddle": {"its_unstable_mode_moves_most": "H", "hydrogen": [{"nearest_O_Å": 1.124, "next_O_Å": 1.33, "between_those_O_Å": 2.34, "nearest_O's_metals": "Sn at 2.00 Å (5 O), In at 2.17 Å (7 O), In at 2.63 Å (6 O)", "Bader_charge_e": 0.63}], "atoms_within_3.5_Å_of_the_moving_H_xyz": "H 0.00 0.00 0.00; O 0.28 0.23 -1.06; O 0.00 -0.94 0.94; In 1.58 -1.48 -0.71; O -2.54 -0.75 -0.10; O -2.00 1.83 -0.27; Sn -1.48 -2.39 0.40; O 2.57 0.96 0.93; In -2.22 0.36 -1.84; Sn 0.81 1.80 -2.17; O 0.07 -2.94 -0.80; In -0.50 -0.77 2.95; O 0.75 3.20 -0.76; O -1.98 0.91 2.65; Sn -3.20 0.86 1.03; O 2.70 -1.95 1.04", "imaginary_wavenumber_cm⁻¹": 693}, "end": {"hydrogen_is": "a hydroxyl", "hydrogen": [{"nearest_O_Å": 0.974, "next_O_Å": 2.15, "between_those_O_Å": 2.56, "nearest_O's_metals": "Sn at 2.01 Å (5 O), In at 2.16 Å (7 O)", "Bader_charge_e": 0.62}]}, "end_over_the_start_eV": {"r²SCAN": 0.3, "HSE06": 0.4, "DD-PBE0": 0.4, "HISS": 0.49, "HSE06, relaxed": 0.42}, "barrier_eV": {"r²SCAN": 0.45, "HSE06": 0.55, "DD-PBE0": 0.55, "HISS": 0.69, "HSE06, relaxed": 0.56}, "barrier's_range_across_methods": {"eV": 0.24, "percent_of_their_mean": 43}, "repeats": [{"method": "Exact exchange with RPA correlation in our DFT code, on r²SCAN's orbitals, with a screening cutoff of 200 eV and at the same k-point and structures. The program warns of so coarse a mesh, but in one InGaZnO₄ cell a 2×2×2 one moved a level and two barriers by under 0.01 eV (about 1% of a barrier).", "barrier_eV": 0.61}], "zero-point_change_eV": -0.15, "rates": {"100 °C": {"prefactor_THz": 920.0, "log10_of_the_rate_per_second": {"r²SCAN": 8.9, "HSE06": 7.6, "DD-PBE0": 7.5, "HISS": 5.6, "HSE06, relaxed": 7.4}, "range_in_decades": 3.2, "H's_rate_over_D's": 2.9}, "250 °C": {"prefactor_THz": 320.0, "log10_of_the_rate_per_second": {"r²SCAN": 10.1, "HSE06": 9.2, "DD-PBE0": 9.2, "HISS": 7.8, "HSE06, relaxed": 9.1}, "range_in_decades": 2.3, "H's_rate_over_D's": 2.3}, "400 °C": {"prefactor_THz": 180.0, "log10_of_the_rate_per_second": {"r²SCAN": 10.9, "HSE06": 10.2, "DD-PBE0": 10.1, "HISS": 9.1, "HSE06, relaxed": 10.1}, "range_in_decades": 1.8, "H's_rate_over_D's": 2.0}}}, {"hop": "the proton moves to another O", "saddles_on_the_way": 2, "at_the_highest": "H turns on its O", "H_moves_Å": [3.34], "film's_change": {"furthest_move": "Sn by 0.44 Å", "bonds_made": "1 In–O and 1 Sn–O"}, "saddle": {"its_unstable_mode_moves_most": "H", "hydrogen": [{"nearest_O_Å": 0.958, "next_O_Å": 2.18, "between_those_O_Å": 2.94, "nearest_O's_metals": "In at 2.05 Å (6 O), Sn at 2.18 Å (6 O)", "Bader_charge_e": 0.56}], "atoms_within_3.5_Å_of_the_moving_H_xyz": "H 0.00 0.00 0.00; O -0.93 -0.20 0.14; O 1.85 -1.16 0.04; In 0.90 -0.83 -1.93; O -0.27 0.89 -2.19; O 1.84 1.65 -0.02; In -1.34 -0.15 2.14; Sn 2.20 0.20 1.50; O 0.60 0.69 2.57; O -0.65 -2.21 -1.65; Sn -2.26 -1.79 -0.52; O -3.29 -0.14 -1.07; O -2.74 -1.58 1.41", "imaginary_wavenumber_cm⁻¹": 612}, "end": {"hydrogen_is": "a hydroxyl", "hydrogen": [{"nearest_O_Å": 0.975, "next_O_Å": 2.28, "between_those_O_Å": 2.63, "nearest_O's_metals": "Sn at 2.12 Å (6 O), In at 2.34 Å (6 O)", "Bader_charge_e": 0.59}]}, "end_over_the_start_eV": {"r²SCAN": 0.31, "HSE06": 0.29, "DD-PBE0": 0.3, "HISS": 0.33, "HSE06, relaxed": 0.29}, "barrier_eV": {"r²SCAN": 0.83, "HSE06": 0.81, "DD-PBE0": 0.81, "HISS": 0.81, "HSE06, relaxed": 0.81}, "barrier's_range_across_methods": {"eV": 0.02, "percent_of_their_mean": 3}, "zero-point_change_eV": -0.01, "rates": {"100 °C": {"prefactor_THz": 4.8, "log10_of_the_rate_per_second": {"r²SCAN": 1.5, "HSE06": 1.8, "DD-PBE0": 1.8, "HISS": 1.7, "HSE06, relaxed": 1.7}, "range_in_decades": 0.3, "H's_rate_over_D's": 1.5}, "250 °C": {"prefactor_THz": 4.5, "log10_of_the_rate_per_second": {"r²SCAN": 4.7, "HSE06": 4.9, "DD-PBE0": 4.9, "HISS": 4.8, "HSE06, relaxed": 4.8}, "range_in_decades": 0.2, "H's_rate_over_D's": 1.4}, "400 °C": {"prefactor_THz": 4.4, "log10_of_the_rate_per_second": {"r²SCAN": 6.4, "HSE06": 6.6, "DD-PBE0": 6.6, "HISS": 6.6, "HSE06, relaxed": 6.5}, "range_in_decades": 0.2, "H's_rate_over_D's": 1.4}}}, {"hop": "the proton moves to another O", "saddles_on_the_way": 1, "H_moves_Å": [2.23], "film's_change": {"furthest_move": "O by 0.34 Å", "bonds_broken": "1 In–O"}, "saddle": {"its_unstable_mode_moves_most": "H", "hydrogen": [{"nearest_O_Å": 1.235, "next_O_Å": 1.26, "between_those_O_Å": 2.45, "nearest_O's_metals": "In at 2.06 Å (5 O), In at 2.19 Å (5 O), Sn at 2.33 Å (6 O)", "Bader_charge_e": 0.6}], "atoms_within_3.5_Å_of_the_moving_H_xyz": "H 0.00 0.00 0.00; O 0.73 -0.91 -0.40; O -0.88 0.58 0.69; In 0.68 -1.48 1.58; Sn -2.33 0.56 -0.77; O -1.59 -1.08 -1.83; O -1.16 1.56 -2.06; O -0.93 -2.63 0.79; Sn -0.58 -2.68 -1.16; O 0.74 2.87 0.45; In -0.36 1.99 2.34; O 1.32 0.01 -2.88; O 2.40 -0.41 2.09; O 0.04 -0.45 3.21; In 2.38 -1.33 -1.77", "imaginary_wavenumber_cm⁻¹": 1189}, "end": {"hydrogen_is": "a hydroxyl", "hydrogen": [{"nearest_O_Å": 0.978, "next_O_Å": 1.98, "between_those_O_Å": 2.7, "nearest_O's_metals": "Sn at 2.17 Å (6 O), In at 2.29 Å (7 O), In at 2.64 Å (6 O)", "Bader_charge_e": 0.6}]}, "end_over_the_start_eV": {"r²SCAN": 0.3, "HSE06": 0.22, "DD-PBE0": 0.23, "HISS": 0.22, "HSE06, relaxed": 0.24}, "barrier_eV": {"r²SCAN": 0.94, "HSE06": 0.9, "DD-PBE0": 0.91, "HISS": 1.0, "HSE06, relaxed": 0.9}, "barrier's_range_across_methods": {"eV": 0.11, "percent_of_their_mean": 12}, "zero-point_change_eV": -0.1, "rates": {"100 °C": {"prefactor_THz": 260.0, "log10_of_the_rate_per_second": {"r²SCAN": 1.7, "HSE06": 2.3, "DD-PBE0": 2.1, "HISS": 0.9, "HSE06, relaxed": 2.2}, "range_in_decades": 1.5, "H's_rate_over_D's": 6.7}, "250 °C": {"prefactor_THz": 57.0, "log10_of_the_rate_per_second": {"r²SCAN": 4.7, "HSE06": 5.1, "DD-PBE0": 5.0, "HISS": 4.1, "HSE06, relaxed": 5.1}, "range_in_decades": 1.0, "H's_rate_over_D's": 3.5}, "400 °C": {"prefactor_THz": 28.0, "log10_of_the_rate_per_second": {"r²SCAN": 6.4, "HSE06": 6.7, "DD-PBE0": 6.6, "HISS": 5.9, "HSE06, relaxed": 6.7}, "range_in_decades": 0.8, "H's_rate_over_D's": 2.6}}}]}, {"charge": "−1", "start": {"hydrogen_is": "H on metal", "hydrogen": [{"nearest_O_Å": 2.232, "its_metals": "Sn at 1.75 Å (5 O), In at 2.07 Å (5 O)", "Bader_charge_e": -0.4}]}, "search": "22 relaxations at neighbouring places, 16 NEBs and 25 saddles", "ionising": "It can give electrons to the conduction band, as it becomes a hydroxyl. In r²SCAN the lowest such way found has its top 0.34 eV over the start. That is only an upper bound, and has no rate, since the band lies well over its true edge at this k-point. That way is lower than any hop that was found at this charge, so in r²SCAN it would probably ionise first.", "hops": [{"hop": "H moves among the metals", "saddles_on_the_way": 3, "H_moves_Å": [3.29], "film's_change": {"furthest_move": "O by 1.25 Å", "move_over_0.5_Å": "1 O", "bonds_broken": "1 Sn–O", "bonds_made": "1 In–O and 2 Sn–O"}, "saddle": {"its_unstable_mode_moves_most": "H", "hydrogen": [{"nearest_O_Å": 2.028, "its_metals": "In at 1.73 Å (4 O), Sn at 1.93 Å (6 O), In at 2.39 Å (5 O)", "Bader_charge_e": -0.37}], "atoms_within_3.5_Å_of_the_moving_H_xyz": "H 0.00 0.00 0.00; In -0.11 -1.21 -1.23; Sn 0.57 -0.36 1.80; O -0.47 1.39 1.40; O 0.67 0.80 -1.90; O -1.04 -1.55 1.27; In 0.34 2.34 -0.31; O 2.29 -0.86 0.60; O 0.77 -2.91 -0.26; O -2.27 -1.50 -1.60; O 2.06 0.91 2.45; O -2.46 1.53 -1.75; O 2.43 2.41 0.19", "imaginary_wavenumber_cm⁻¹": 173}, "end": {"hydrogen_is": "H on metal", "hydrogen": [{"nearest_O_Å": 2.305, "its_metals": "Sn at 1.76 Å (6 O), In at 2.45 Å (5 O)", "Bader_charge_e": -0.39}]}, "end_over_the_start_eV": {"r²SCAN": 0.28, "HSE06": 0.48, "DD-PBE0": 0.47, "HISS": 0.65, "HSE06, relaxed": 0.44}, "barrier_eV": {"r²SCAN": 1.0, "HSE06": 1.1, "DD-PBE0": 1.11, "HISS": 1.31, "HSE06, relaxed": 1.08}, "barrier's_range_across_methods": {"eV": 0.31, "percent_of_their_mean": 28}, "repeats": [{"method": "Exact exchange with RPA correlation in our DFT code, on r²SCAN's orbitals, with a screening cutoff of 200 eV and at the same k-point and structures. The program warns of so coarse a mesh, but in one InGaZnO₄ cell a 2×2×2 one moved a level and two barriers by under 0.01 eV (about 1% of a barrier).", "barrier_eV": 1.13}], "zero-point_change_eV": -0.05, "other_saddles_that_slow_it": [{"over_r²SCAN's_highest_eV": {"r²SCAN": -0.04, "HSE06": 0.04, "DD-PBE0": 0.04, "HISS": 0.12}, "imaginary_wavenumber_cm⁻¹": 133, "zero-point_change_eV": -0.07, "prefactor_THz": {"100 °C": 120.0, "250 °C": 90.0, "400 °C": 79.0}}, {"over_r²SCAN's_highest_eV": {"r²SCAN": -0.06, "HSE06": 0.02, "DD-PBE0": 0.02, "HISS": 0.1}, "imaginary_wavenumber_cm⁻¹": 142, "zero-point_change_eV": -0.07, "prefactor_THz": {"100 °C": 78.0, "250 °C": 57.0, "400 °C": 49.0}}], "rates": {"100 °C": {"prefactor_THz": 74.0, "log10_of_the_rate_per_second": {"HSE06": -1.7, "DD-PBE0": -1.8, "HISS": -5.5, "HSE06, relaxed": -1.4}, "range_in_decades": 4.1, "H's_rate_over_D's": 1.1}, "250 °C": {"prefactor_THz": 67.0, "log10_of_the_rate_per_second": {"HSE06": 2.6, "DD-PBE0": 2.5, "HISS": -0.2, "HSE06, relaxed": 2.7}, "range_in_decades": 2.9, "H's_rate_over_D's": 1.1}, "400 °C": {"prefactor_THz": 64.0, "log10_of_the_rate_per_second": {"HSE06": 4.9, "DD-PBE0": 4.9, "HISS": 2.8, "HSE06, relaxed": 5.1}, "range_in_decades": 2.2, "H's_rate_over_D's": 1.1}}, "notes": ["At the saddle, in r²SCAN, the highest filled level lies over the conduction edge or within 0.3 eV of it, so in a larger cell the band may take its electrons.", "Its rates, and H's over D's (in r²SCAN), count the other saddles given too, while the barrier and the prefactor beside them are those of r²SCAN's highest alone. A height over it is from single points at both saddles, as the search left them, with spin tested only at a narrow gap. Relaxed HSE06 takes HSE06's."]}]}], "note_on_the_runs": "A run of rough relaxations has up to four, with the time of all and the steps of the longest.", "run_times": ["rough r²SCAN relaxations of a search, in our DFT code, 11 runs (155 atoms): 134 to 1,064 s each on 4 vCPUs (AMD EPYC, Intel Xeon).", "rough r²SCAN bands, with their saddles and descents, in our DFT code, 37 runs (155 atoms): 575 to 6,397 s each on 4 vCPUs (AMD EPYC, Intel Xeon).", "r²SCAN saddle search and single point, in our DFT code, 5 runs (155 atoms): 218 to 650 s each on 8 vCPUs (AMD EPYC, Intel Xeon).", "single points in HSE06, DD-PBE0, HISS, with the search for lower states, in our DFT code, 8 runs (155 atoms): 35 to 65 s each on one H100.", "HSE06 saddle search and single point, in our DFT code, 4 runs (155 atoms): 29 to 48 s each on one H100.", "r²SCAN relaxation and single point, in our DFT code, 4 runs (155 atoms): 181 to 575 s each on 8 vCPUs (AMD EPYC, Intel Xeon).", "HSE06 relaxation and single point, in our DFT code, 4 runs (155 atoms): 23 to 40 s each on one H100.", "the whole cell's rough r²SCAN force constants, by finite differences, in our DFT code, 8 runs (155 atoms): 145 to 200 s each on one H100.", "single point with r²SCAN, then the RPA, in our DFT code, 4 runs (155 atoms): 79 to 89 s each on one H100.", "single points in r²SCAN, HSE06, DD-PBE0, HISS, with the search for lower states, in our DFT code, 5 runs (155 atoms): 40 to 131 s each on one H100."]}